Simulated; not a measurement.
{"formula": "Zr6CrAs2", "space_group": "P-62m", "property": "relaxed structure and formation energy", "method": {"name": "r²SCAN", "program": "dft", "known_error": "On magnetic metals in our tests, it missed measured formation enthalpies by 0.08 eV per atom and volumes by 2% on average. Its competing phases and elements may have used any of our builds. Put on one zero, their energies agreed within 0.13 meV per atom in nine of ten, but about one magnetic run in fifty ended in another state."}, "notes": ["A learned potential took the relaxation's first steps, and DFT finished it. No distortion of lower symmetry was looked for, except any that an order of spins or orbitals brings, so the crystal may be unstable against one.", "The hull is built from a list of measured and predicted phases of these elements, in the same method. Most of those were relaxed by a learned potential and then loosely by DFT, which in a few left the potential's cell as it was.", "In our tests the cohesive energies of 22 transition metals missed by 0.4 eV per atom on average, and a compound carries its elements' errors in proportion.", "The states at the Fermi level are averaged over about 0.1 eV.", "A label such as Zr1 counts that element's sites, in the structure's order.", "Our list of phases has no other structure of this formula, so none was compared.", "r²SCAN puts the magnetic metals Cr, Fe and Co too low in energy beside many of their compounds, so one that has been made can seem unstable, most of all where that element is among its competing phases. In our tests, the formation energies of CoSb, Co₂P, Zr₂Co, HfCo₂, FeGe, FeSi and Cr₃Si lay about 0.1 to 0.2 eV per atom above measured ones, but those of Pt's alloys with Cr or Fe (CrPt₃, FePt, FePt₃ and Fe₃Pt) lay about as far below.", "r²SCAN can give a metal moments that are too large, or that the real one lacks, and can choose the wrong order."], "caution": "Some of these results are doubtful; see the notes after them.", "structure": {"cell": {"a": 7.469, "c": 3.726}, "sites": [["Zr", "3f", 0.4134, 0, 0], ["Zr", "3g", 0.7494, 0, 0.5], ["Cr", "1a", 0, 0, 0], ["As", "2d", "1/3", "2/3", 0.5]], "relaxed_in": "r²SCAN", "before_relaxation": {"source": "a calculated one from the Open Quantum Materials Database", "space_group": "P-62m", "cell": {"a": 7.521, "c": 3.617}, "sites": [["Zr", "3f", 0.4136, 0, 0], ["Zr", "3g", 0.7515, 0, 0.5], ["Cr", "1a", 0, 0, 0], ["As", "2d", "1/3", "2/3", 0.5]]}}, "values": {"formation_energy_eV_per_atom": -0.643, "energy_above_hull_meV_per_atom": 98, "cohesive_energy_eV_per_atom": 5.46, "band_gap_eV": 0.0, "states_at_fermi_level_per_eV_per_atom": 0.81, "unenhanced_sommerfeld_coefficient_mJ_per_K2_per_mol_of_atoms": 1.92, "density_g_per_cm3": 6.91, "volume_Å3_per_atom": 20.0, "magnetic_order": "ferromagnetic", "kind_of_order_is_decided_in_this_method": false, "net_moment_μB_per_formula_unit": 2.51, "dimensions_of_bonding": 3, "is_polar": false, "nearest_neighbours_Å": {"Zr–Cr": 2.64, "Zr–As": 2.85}, "neighbours": {"Zr1": "4 As at 2.92 Å, 1 Cr at 3.09 Å and 8 Zr (2 at 3.13, 4 at 3.28 and 2 at 3.73 Å)", "Zr2": "2 Cr at 2.64 Å, 2 As at 2.85 Å and 10 Zr (8 at 3.13 to 3.28 and 2 at 3.73 Å)", "Cr": "9 Zr (6 at 2.64 and 3 at 3.09 Å)", "As": "9 Zr (3 at 2.85 and 6 at 2.92 Å)"}, "shortest_distances_of_other_pairs_Å": {"Cr–Cr": 3.73}, "lowest_mixture_of_other_formulas": [{"formula": "Zr3As", "space_group": "P4_2/n", "share_of_atoms": 0.889, "formation_energy_eV_per_atom": -0.834, "structure_is_from": "the Materials Project"}, {"formula": "Cr", "share_of_atoms": 0.111}], "energy_above_that_mixture_meV_per_atom": 98}, "notes_on_the_results": {"notes": ["Through its 4 As, Zr1 shares edges with 8 Zr, and corners with 16 Zr (Zr–As–Zr 69 to 140°). Through its 2 As, Zr2 shares edges with 2 Zr, and corners with 12 Zr (Zr–As–Zr 69 to 140°). That count leaves out Cr.", "The formation energy is relative to ω-Zr (lower in r²SCAN than its usual form), antiferromagnetic bcc Cr and black As (not its usual form).", "The magnetic order is undecided, since the lowest states are too close to rank with confidence."]}, "run_times": {"relaxation_and_ground_state": ["The learned potential PET-OMat, first guess at the structure, which DFT may not use (9 atoms): 7 s on 4 vCPUs (AMD EPYC).", "r²SCAN single point, 8 runs: from 10 s (9 atoms, 63 k-points, spin-polarised) to 69 s (9 atoms, 637 k-points, spin-polarised) on 4 vCPUs (Intel Xeon), summing to 5.0 min.", "r²SCAN single point, 8 runs (spin-polarised): from 28 s (9 atoms, 768 k-points) to 4.2 min (36 atoms, 192 k-points) on 16 vCPUs (Intel Xeon), summing to 13 min.", "r²SCAN relaxation, 4 runs (spin-polarised): from 26 s (9 atoms, 250 k-points, 6 steps) to 2.7 min (36 atoms, 63 k-points, 4 steps) on 16 vCPUs (Intel Xeon), summing to 5.5 min.", "r²SCAN single point with band energies (9 atoms, 768 k-points, bands at 132 k-points, spin-polarised): 56 s on 16 vCPUs (Intel Xeon).", "Together these used 5.6 vCPU-hours."]}}